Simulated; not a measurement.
{"fragment": "AlHF", "formula": "AlHF", "face": "Mo(110)", "about": "Part of a network of reactions for the thermal atomic layer deposition of Mo on itself. The slab was cut from the crystal at rev-vdW-DF2's lattice (a = 3.149 Å), and is 6.7 Å thick, with its lowest 50% of atoms held. In rev-vdW-DF2's tests of this slab with Cl, CO and an adatom, a finer k-mesh than the energies' moved an energy of adsorption by up to 0.03 eV (1.5%), a wider cell (where the site was the same) by 0.02 eV (0.8%), and more held layers by 0.02 eV (0.9%), where the percentages are of those energies' mean size. ", "method": "Plane-wave PAW DFT. rev-vdW-DF2 made the structures and vibrations, from starts that learned potentials proposed, and r²SCAN+rVV10, optB88-vdW and RPBE are single points on those structures. optB88-vdW is close kin to rev-vdW-DF2, so their agreement shows little, and RPBE has no dispersion, so it binds large fragments too weakly. A star marks what is adsorbed. Each fragment is alone in its cell on a clean face, where a film that grows is crowded and rough. Energies are electronic, with no zero-point energy unless they say so. The slab is Mo64, with its lowest 32 atoms held, in a cell of 1.12 nm² by 22.5 Å, with a dipole correction. Its k-mesh is 2×2 shifted for structures and 3×3 for energies, which are extrapolated from a Gaussian smearing of 0.2 eV. Each energy had a search for lower electronic states. rev-vdW-DF2's also tested for a magnet, and the other methods have spin only where it found one. Free molecules and solids were relaxed in rev-vdW-DF2 too, in cells and meshes of their own, and each method has one cutoff for them and the slab. Atoms count as bonded within 1.22 times the sum of their covalent radii plus 0.1 Å, and hollows of different stacking aren't told apart. Wavenumbers are with the slab held still, so by the reduced mass the stretch of a bond to one of its atoms is too low, by up to about half where that atom is much the lighter.", "search": "The learned potential PET-MAD relaxed 40 starts, which were made by docking it at random sites. It then tried 16 changes to the lowest. Another learned potential relaxed 96 more starts. DFT relaxed 3 of the proposed structures.", "known_errors": ["Against 9 binding energies of H, O and small molecules on Ru, Rh and Ir, derived from measurements, the mean absolute error was 0.33 eV (29% of the mean size) in rev-vdW-DF2, 0.49 (43%) in r²SCAN+rVV10, 0.33 (29%) in optB88-vdW and 0.29 (25%) in RPBE. In rev-vdW-DF2, all of them were too strong. RPBE's error is mostly that of NH₃ and two alkanes, which it binds too weakly or not at all. In rev-vdW-DF2, 7 differences between them of over 0.2 eV (0.61 on average) were 25% off, and 100% had the right sign. So rev-vdW-DF2 missed our pass mark (0.2 eV and 25%, with differences under 50% off and 85% right in sign). Trends between faces are barely tested. No measured case had a halogen, a precursor or a large ligand, or was on Mo or a compound.", "In all 26 whole reactions that were checked against tabulated enthalpies (of metal halides, carbonyls and RuO₄), all four methods put the way from the gaseous precursor to the film too far uphill, by a mean 1.6 to 1.9 eV a molecule (47% to 57% of the mean size). Their spread doesn't show this error, and how it's shared among the steps is unknown.", "A random 75 early fragments were searched again, about three times as hard and from another seed. In rev-vdW-DF2 that found a state over 0.1 eV lower (3% of a mean formation energy) in 6 of them, by at most 0.8 eV. The larger ones among them had had about 50 to 65 starts on PET-MAD, where later ones have 112."], "first_starts_that_became_something_else_on_PET-MAD": {"AlF* + H*": 29}, "formation_energy_eV": {"reaction": "Al(solid) + HF(g) → AlHF*", "rev-vdW-DF2": -2.85, "r²SCAN+rVV10": -3.01, "optB88-vdW": -3.0, "RPBE": -2.5, "range": "0.51 eV, 18% of their mean size (0.16 eV without RPBE)", "signs": "agree"}, "in_rev-vdW-DF2": {"bonded": "Al to 3 Mo; H to 1 Mo", "bonds_to_the_slab_Å": {"Al1–Mo(s)": [2.59, 2.75, 2.75], "H3–Mo(s)": [1.81]}, "own_bonds_Å": {"Al1–F2": 1.66, "Al1–H3": 1.89}, "bader_charge_e": 0.02, "bader_charges_e": {"Al1": 1.45, "F2": -0.88, "H3": -0.55}, "work_function_eV": {"clean": 4.84, "with_it": 5.34}, "d_band_centre_of_the_bonded_atoms_when_clean_eV": -0.21, "largest_move_of_a_slab_atom_Å": 0.1, "wavenumbers_cm-1": "66 74 111 159 228 398 707 821 1524", "structure_Å": "Al1 0.00 0.00 2.12; F2 -0.20 0.14 3.76; H3 1.53 -1.08 1.88; Mo(s) -1.48 -0.90 -0.02; Mo(s) 1.31 -0.92 0.09; Mo(s) 0.36 1.71 -0.02"}, "doubts": ["Some of these results are doubtful; see the notes after them."], "notes_on_the_results": {"doubts": ["In DFT 2 of its 3 starts didn't stay whole, and the lowest of those became AlF* + H*, so this minimum may be a high and short-lived one, whose energy is no guide to how strongly the face binds it."]}, "run_times": ["a search for a fragment's poses with the learned potential PET-MAD (67 atoms): 119 s on 16 vCPUs (Intel Xeon).", "relaxations with a learned potential, and not DFT (67 atoms): 17 s on one shared H100.", "rev-vdW-DF2 relaxation of a slab, 4 runs (64 to 67 atoms): 29 to 304 s each on 16 vCPUs (AMD EPYC, Intel Xeon).", "rev-vdW-DF2 single point on a slab, with a search for lower electronic states, 3 runs (64 to 67 atoms): 19 to 290 s each on 16 vCPUs (AMD EPYC).", "r²SCAN+rVV10 single point on a slab, with a search for lower electronic states, 2 runs (64 to 67 atoms): 123 to 496 s each on 16 vCPUs (AMD EPYC, Intel Xeon).", "optB88-vdW single point on a slab, with a search for lower electronic states, 2 runs (64 to 67 atoms): 37 to 90 s each on 16 vCPUs (AMD EPYC, Intel Xeon).", "RPBE single point on a slab, with a search for lower electronic states, 2 runs (64 to 67 atoms): 32 to 60 s each on 16 vCPUs (AMD EPYC).", "rev-vdW-DF2 force constants of an adsorbate by finite differences in the DFT code (67 atoms): 342 s on 16 vCPUs (AMD EPYC)."]}